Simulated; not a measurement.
{"material": "anatase TiO₂ with 2 Al for Ti and 1 O vacancy in 16 formula units, in the lowest arrangement found, stress-free", "wanted": "its permittivity, soft modes and gap, as a capacitor's dielectric", "series": ["anatase TiO₂ with n times 2 Al for Ti and 1 O vacancy, in the lowest arrangement found, stress-free: the share changes", "anatase TiO₂ with 2 M for Ti and 1 O vacancy in 16 formula units, in the lowest arrangement found, stress-free: M changes", "anatase TiO₂ with 2 Al for Ti in 16 formula units, made neutral, in the lowest arrangement found, stress-free: what makes it neutral changes"], "method": "Plane-wave PAW DFT in VASP 6.6.1 (a patched build, r10), at 0 K and without spin, in a neutral periodic cell, Ti₁₄Al₂O₃₁. It has a cutoff of 600 eV, mostly the GW potentials, a correction for Pulay stress, and 4 k-points, moved a quarter of a step off Γ. The learned potential PET-MAD relaxed all 49 distinct arrangements of the added and missing atoms. It then searched for distortions from 222 shaken starts, and PBEsol relaxed its lowest 4 minima and went on from the lowest. The arrangements had two searches, of which the second and longer favoured symmetric ones, and replaced the first only if PBEsol put it 3 meV per formula unit lower. Each functional relaxed the atoms and the lattice itself, and went on downhill wherever a vibration at Γ was unstable, alone or with a strain, whose stiffness was taken from the learned potential. So only distortions with this cell's period were tried. Force constants are by central differences: along all 138 directions in PBEsol, and along the soft and polar ones (23 in r²SCAN+rVV10 and 22 in the LDA) in the others, with PBEsol's between the rest. Optical permittivities and Born charges are by perturbation theory, which VASP doesn't have for meta-GGAs. So each permittivity that is labelled r²SCAN+rVV10 has that functional's structure and forces, but PBEsol's optical part and Born charges on that structure. For fields of 1 MV/cm, the atoms are relaxed at fixed strain under the field's forces on their zero-field Born charges, with the symmetry that the field leaves. Gaps are on a finer mesh through Γ. A hybrid's is for the r²SCAN+rVV10 structure, as PBEsol's gap there plus the hybrid's change from it on a coarse mesh. The dielectric-dependent hybrid is PBE0 with its share of exact exchange set to 1 over PBEsol's mean optical permittivity there.", "definitions": "Permittivities are relative and at fixed strain, for one domain with classical ions at 0 K, and have no part from moving walls, hopping defects or carriers. a, b and c are the conventional axes of the ideal anatase structure, as this cell deforms them. Where it shears them, values along a, b and c are along the three perpendicular directions that lie nearest to them. A mean is a third of the trace. A numerical range is for every force constant being 0.1 eV/Å² stiffer or softer, and a permittivity is given as over a value where a direction that carries a dipole is too flat to resolve. The permittivity between two fields is the change in electric displacement over the change in field, each applied to the relaxed cell. An axis's soft mode is the lowest transverse vibration that gives at least a tenth of the ions' permittivity along it, or else the one that gives most. Where several give about a tenth, a slight change in the forces can change which that is. A negative frequency is an imaginary one. A polar distortion is one that allows a polarisation which the ions on their ideal sites wouldn't, and may be only a dopant's off-centring. Shifts are from the nearest ideal sites, less the anions' mean shift. Their polarisation has no part from the electrons, and includes that of the atoms that move around a dopant or vacancy, which isn't ferroelectricity. Space groups hold within 0.012 Å, and coordinations are Hoppe's effective ones. A cell's framework is the bonds of the cations on Ti's sites, up to 1.3 times each one's mean length. The cell counts as its phase while it keeps most of the ideal framework's bonds, gains few others, and keeps roughly its shape, so it may be tilted, distorted, or rebuilt around a dopant.", "known_errors": ["Against measurements, where the first method is judged by marks that were set beforehand. In these checks alone, a cell with any polar distortion counts as having a 1/ε of 0, since none of the measured crystals is ferroelectric.", "1/ε of rutile, anatase, SnO₂ and GeO₂ at room temperature, in r²SCAN+rVV10, PBEsol and the LDA: 7 values are off by a mean 27%, 31% and 21%, or with signs −23%, −31% and −19% (mark 20%). That misses.", "1/ε of rutile, titanates and BaZrO₃ under 50 K, in r²SCAN+rVV10, PBEsol and the LDA: 6 values are off by a mean 32%, 49% and 31%, or with signs −27%, −49% and −2.7% (mark 20%). That misses.", "1/ε between undoped oxides or their axes, in r²SCAN+rVV10, PBEsol and the LDA: 20 changes are off by 23%, 24% and 26% of their mean size (mark 50%); the sign is right in 20, 20 and 20 of 20 (mark 80%). That passes. Scored again afterwards, with each polar cell's own permittivity: 20 changes are off by 24%, 26% and 26% of their mean size; the sign is right in 20, 19 and 20 of 20.", "1/ε with doping or alloying, in rutile, perovskites and MgO, where Al in rutile has only a sign, in r²SCAN+rVV10, PBEsol and the LDA: 7 changes are off by 132%, 122% and 136% of their mean size (mark 50%); the sign is right in 8, 5 and 7 of 10 (mark 80%). That misses. Scored again afterwards, with each polar cell's own permittivity: 7 changes are off by 62%, 72% and 63% of their mean size; the sign is right in 8, 6 and 7 of 10.", "SrTiO₃'s permittivity between ±1 MV/cm at room temperature, from a fit that is probably extrapolated, and which of two directions in rutile a field lowers more, in r²SCAN+rVV10, PBEsol and the LDA: 1 value is off by 39%, 54% and 17%, or with signs 39%, 54% and 17% (mark 30%); the sign is right in 1, 1 and 1 of 1 (mark 100%). That misses.", "Undoped oxides' soft modes at room temperature, in r²SCAN+rVV10, PBEsol and the LDA: 11 values are off by a mean 17%, 27% and 15%, or with signs −14%, −27% and −9% (mark 15%). That misses.", "Undoped oxides' lattice constants at room temperature, in r²SCAN+rVV10, PBEsol and the LDA: 12 values are off by a mean 0.2%, 0.3% and 1.2%, or with signs −0.2%, −0.3% and −1.2% (mark 0.5%). That passes.", "Undoped oxides' optical permittivity, which for the first method is PBEsol's on its structure, in r²SCAN+rVV10, PBEsol and the LDA: 7 values are off by a mean 15%, 16% and 15%, or with signs 15%, 16% and 15% (mark 10%). That misses.", "Undoped oxides' gaps, mostly optical ones, in HSE06, the dielectric-dependent hybrid, r²SCAN+rVV10, PBEsol and the LDA: 18 values are off by a mean 8%, 6%, 29%, 42% and 40%, or with signs −2.6%, 3.0%, −29%, −42% and −40% (mark 10%); 11 changes are off by 38%, 20%, 38%, 48% and 43% of their mean size (mark 50%); the sign is right in 10, 11, 10, 9 and 10 of 11 (mark 80%). That passes.", "A ferroelectric cell's permittivity is that of one frozen domain. So a dopant or strain that makes it more polar can lower it here, and yet raise it at room temperature, by bringing the Curie point nearer. No such permittivity has a check against measurements.", "A finer k-mesh moved a soft mode's force constant by up to 0.1 eV/Å² in rutile, anatase and SrTiO₃, which is about 3% of a permittivity of 100, and 30% of one of 1,000. Equivalent axes can differ by as much. Four cases were repeated whole on finer meshes, which moved their gaps by under 1%.", "In the first 63 repeats in Quantum ESPRESSO, with other potentials, PBEsol's 1/ε differed by a median 3%. Soft crystals differed more: KTaO₃'s permittivity was about 330 here and 2,500 there, and BaO's 109 and 75.", "A doped cell is one arrangement, and not an average over them. So the arrangement, and the cell's shape, can decide the sign of a change, and of a trend with the share.", "The learned potential slightly favours polar forms. Of the first 135 cells that were searched again from another seed, two ended lower, by 1 and 4 meV per formula unit. "], "doubts": ["Some of these results are doubtful; see the notes after them."], "static_permittivity_along_a_b_c": {"r²SCAN+rVV10": [35.5, 50.7, 22.5], "PBEsol": [38.0, 56.8, 23.4], "LDA": [33.7, 45.9, 22.1]}, "mean_static_permittivity": {"r²SCAN+rVV10": 36.2, "PBEsol": 39.4, "LDA": 33.9}, "optical_permittivity_along_a_b_c": {"PBEsol on the r²SCAN+rVV10 structure": [6.11, 5.94, 5.71], "PBEsol": [6.11, 5.91, 5.71], "LDA": [6.14, 5.95, 5.72]}, "along b (the most polarisable axis in PBEsol)": {"static_permittivity's_numerical_range": {"r²SCAN+rVV10": [49.5, 51.7], "PBEsol": [55.6, 58.2], "LDA": [45.0, 46.8]}, "permittivity_between_fields_of_±1_MV_per_cm": {"r²SCAN+rVV10": 50.5, "PBEsol": 56.1, "LDA": 45.7}, "polarisation_gained_in_each_field_uC_per_cm2": {"r²SCAN+rVV10": [4.38, 4.38], "PBEsol": [4.88, 4.88], "LDA": [3.96, 3.96]}, "energy_stored_in_each_field_J_per_cm3": {"r²SCAN+rVV10": [2.19, 2.19], "PBEsol": [2.42, 2.42], "LDA": [1.97, 1.97]}}, "soft_mode_along_a_b_c_per_cm": {"r²SCAN+rVV10": [271, 247, 6], "PBEsol": [198, 144, 311], "LDA": [210, 246, 327]}, "its_share_of_the_ions'_permittivity": {"r²SCAN+rVV10": [0.37, 0.39, 0.14], "PBEsol": [0.12, 0.12, 0.17], "LDA": [0.1, 0.32, 0.13]}, "the_cell's_lowest_and_highest_optical_vibration_per_cm": {"PBEsol": [41, 952]}, "gap_eV": {"r²SCAN+rVV10": 2.75, "PBEsol": 2.33, "LDA": 2.31, "HSE06": 3.92, "dielectric-dependent hybrid": 3.9}, "dielectric-dependent_hybrid's_share_of_exact_exchange": 0.169, "space_group": {"r²SCAN+rVV10": "P2/m", "PBEsol": "P2/m", "LDA": "P2/m"}, "a_b_c_A": {"r²SCAN+rVV10": [3.72, 3.811, 9.612], "PBEsol": [3.718, 3.812, 9.631], "LDA": [3.691, 3.779, 9.553]}, "angles_deg": {"r²SCAN+rVV10": [88.9, 90.0, 90.0], "PBEsol": [88.9, 90.0, 90.0], "LDA": [88.8, 90.0, 90.0]}, "volume_per_formula_unit_A3": {"r²SCAN+rVV10": 34.07, "PBEsol": 34.12, "LDA": 33.3}, "mean_polar_shift_of_Ti_along_a_b_c_A": {"r²SCAN+rVV10": [0.0, 0.0, 0.0], "PBEsol": [0.0, 0.0, 0.0], "LDA": [0.0, 0.0, 0.0]}, "what_explains_them_in_r²SCAN+rVV10": {"by_element": {"Ti": {"mean_bond_A": 1.933, "shortest_bond_A": 1.772, "coordination": 5.8, "largest_shift_A": 0.28, "mean_PBEsol_born_charge_along_a_b_c_e": [6.23, 6.01, 5.5]}, "Al": {"mean_bond_A": 1.855, "shortest_bond_A": 1.818, "coordination": 5.0, "largest_shift_A": 0.33, "mean_PBEsol_born_charge_along_a_b_c_e": [3.85, 2.81, 3.55]}, "O": {"largest_shift_A": 1.21, "mean_PBEsol_born_charge_along_a_b_c_e": [-3.06, -2.9, -2.71]}}, "framework's_bonds": {"ideal": 93, "lost": 1, "new": 0}, "cations_on_the_sites_beside_each_anion_vacancy": ["Al Ti Ti"], "valence_edge": {"over_the_mean_potential_at_the_oxygen_cores_eV": 122.23, "elements'_shares": {"O": 0.97}}, "conduction_edge": {"over_the_mean_potential_at_the_oxygen_cores_eV": 124.98, "elements'_shares": {"Ti": 0.97}}}, "changes": {"from": "anatase TiO₂, stress-free", "1000 over the mean static permittivity": {"r²SCAN+rVV10": 6.6, "PBEsol": 6.1, "LDA": 7.1, "methods_agree_on_the_sign": "yes"}, "the permittivity between fields of ±1 MV/cm along the most polarisable axis": {"r²SCAN+rVV10": -6.8, "PBEsol": -6.5, "LDA": -7.4, "methods_agree_on_the_sign": "yes"}, "the gap, in eV": {"r²SCAN+rVV10": 0.2, "PBEsol": 0.19, "LDA": 0.2, "HSE06": 0.23, "dielectric-dependent hybrid": 0.4, "methods_agree_on_the_sign": "yes"}}, "r²SCAN+rVV10_structure": {"cell_A": [[7.44, 0.0, 0.0], [0.0, 7.622, 0.075], [0.0, 0.093, 9.612]], "fractional_positions": {"Ti": "0.0006 0.0064 0.9988; 0.0006 0.2489 0.2548; 0.9964 0.5017 0.0095; 0.2500 0.7816 0.4862; 0.9964 0.7536 0.2440; 0.2500 0.4738 0.7673; 0.4994 0.0064 0.9988; 0.7500 0.2566 0.5059; 0.4994 0.2489 0.2548; 0.7500 0.9987 0.7477; 0.5036 0.5017 0.0095; 0.7500 0.7549 0.5024; 0.5036 0.7536 0.2440; 0.7500 0.5004 0.7511", "Al": "0.2500 0.2150 0.4951; 0.2500 0.0403 0.7585", "O": "0.9911 0.0012 0.2064; 0.2500 0.2627 0.6867; 0.0084 0.2604 0.4637; 0.2500 0.0322 0.9533; 0.2500 0.9926 0.5669; 0.9911 0.2541 0.0471; 0.2500 0.2231 0.3002; 0.0084 0.9949 0.7898; 0.0070 0.4989 0.2113; 0.2500 0.6277 0.6268; 0.9972 0.7622 0.4513; 0.2500 0.4999 0.9666; 0.0070 0.7564 0.0422; 0.2500 0.7554 0.2870; 0.9972 0.4931 0.8023; 0.5089 0.0012 0.2064; 0.7500 0.2509 0.7101; 0.4916 0.2604 0.4637; 0.7500 0.0044 0.9523; 0.7500 0.0044 0.5434; 0.5089 0.2541 0.0471; 0.7500 0.2509 0.3012; 0.4916 0.9949 0.7898; 0.4930 0.4989 0.2113; 0.7500 0.7498 0.7069; 0.5028 0.7622 0.4513; 0.7500 0.5170 0.9649; 0.7500 0.5056 0.5466; 0.4930 0.7564 0.0422; 0.7500 0.7384 0.2886; 0.5028 0.4931 0.8023"}}, "notes_on_the_results": {"doubts": ["In r²SCAN+rVV10 and the LDA a vibration is so flat that the space group, and the directions of any tilts or polarisation, aren't settled."]}, "run_times": ["a search with the learned potential PET-MAD (47 atoms): 273 s on 16 vCPUs (AMD EPYC).", "a search with the learned potential PET-MAD (47 atoms): 250 s on 32 vCPUs (Intel Xeon).", "PBEsol relaxation in VASP, 5 runs (47 atoms): 213 to 491 s each on 32 vCPUs (AMD EPYC).", "PBEsol forces on displaced atoms in VASP, 4 runs (47 atoms): 1,319 to 2,121 s each on 32 vCPUs (AMD EPYC, Intel Xeon).", "r²SCAN+rVV10 relaxation in VASP (47 atoms): 1,284 s on 32 vCPUs (Intel Xeon).", "PBEsol permittivity and Born charges by perturbation theory in VASP, 2 runs (47 atoms): 1,735 to 2,876 s each on 32 vCPUs (AMD EPYC).", "r²SCAN+rVV10 forces on displaced atoms in VASP, 4 runs (47 atoms): 785 to 2,302 s each on 32 vCPUs (AMD EPYC).", "r²SCAN+rVV10 relaxation under constant forces in VASP, 2 runs (47 atoms): 1,242 to 1,482 s each on 32 vCPUs (AMD EPYC, Intel Xeon).", "r²SCAN+rVV10 levels on a fine mesh in VASP (47 atoms): 938 s on 32 vCPUs (AMD EPYC).", "PBEsol relaxation under constant forces in VASP (47 atoms): 237 s on 32 vCPUs (Intel Xeon).", "PBEsol levels on a fine mesh in VASP, 2 runs (47 atoms): 748 to 1,058 s each on 32 vCPUs (AMD EPYC, Intel Xeon).", "LDA relaxation in VASP (47 atoms): 474 s on 32 vCPUs (AMD EPYC).", "LDA forces on displaced atoms in VASP, 2 runs (47 atoms): 299 to 1,568 s each on 32 vCPUs (AMD EPYC).", "LDA permittivity and Born charges by perturbation theory in VASP (47 atoms): 1,362 s on 32 vCPUs (AMD EPYC).", "LDA relaxation under constant forces in VASP (47 atoms): 579 s on 32 vCPUs (AMD EPYC).", "LDA levels on a fine mesh in VASP (47 atoms): 782 s on 32 vCPUs (AMD EPYC).", "HSE06 single point in VASP (47 atoms): 1,641 s on 32 vCPUs (AMD EPYC).", "dielectric-dependent hybrid single point in VASP (47 atoms): 1,218 s on 32 vCPUs (Intel Xeon)."]}